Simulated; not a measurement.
{"formula": "Ca3Sn2Si4O14", "space_group": "C2/c", "property": "effective masses", "method": {"name": "r²SCAN without spin–orbit coupling or phonons, as the bare bands' conductivity masses, averaged over each edge's carriers at 300 K", "program": "The DFT code and BoltzTraP2 26.3.1", "known_error": "We have no test on bands as narrow as its holes', whose masses depend strongly on the functional, and whose real carriers often hop as small polarons, while in our tests the electrons' masses of 12 semiconductors were 8% off HSE06's."}, "notes": ["A carrier's mass is the harmonic mean over directions.", "The distance to the next band is the least at one k-point, among the states within 0.1 eV of the edge.", "Values are capped at 50 mₑ. A heavier mass is only rough, and the interpolation's noise can make it far too light.", "Coordinates of k are in the reciprocal axes of the conventional cell.", "The remaining notes are on the crystal's structure and ground state.", "The gap in r²SCAN is typically 20 to 30% too narrow, by our tests."], "caution": "The crystal's structure or ground state is in some doubt; see the notes after the results.", "structure": {"cell": {"a": 16.201, "b": 7.457, "c": 11.415, "beta": 119.66}, "sites": [["Ca", "4e", 0, 0.3343, 0.25], ["Ca", "8f", 0.2357, 0.0171, 0.5068], ["Sn", "4a", 0, 0, 0], ["Sn", "4e", 0, 0.8069, 0.25], ["Si", "8f", 0.1262, 0.3859, 0.0812], ["Si", "8f", 0.1947, 0.2664, 0.7078], ["O", "8f", 0.0495, 0.253, 0.0849], ["O", "8f", 0.071, 0.0065, 0.397], ["O", "8f", 0.1057, 0.4835, 0.9453], ["O", "8f", 0.1125, 0.1174, 0.6701], ["O", "8f", 0.1518, 0.468, 0.705], ["O", "8f", 0.2287, 0.2709, 0.128], ["O", "8f", 0.2498, 0.2641, 0.6254]], "relaxed_in": "r²SCAN", "starting_structure": "a calculated one from the Materials Project"}, "values": {"electron_mass_mₑ": 1.7, "electron_masses_by_direction_mₑ": {"at 14° from a": 1.4, "along b": 1.4, "at 14° from the normal to the ab plane": 2.9}, "electron_density_of_states_mass_mₑ": 2.1, "effective_density_of_conduction_states_at_300_K_per_cm3": 7.4e+19, "conduction_bottom_at": "Γ", "distance_to_the_next_conduction_band_eV": 0.14, "hole_mass_mₑ": 12, "hole_masses_by_direction_mₑ": {"along c": 5.0, "along b": 24, "normal to the bc plane": "over 50"}, "hole_density_of_states_mass_mₑ": 15, "effective_density_of_valence_states_at_300_K_per_cm3": 1.4e+21, "valence_top_at": "near k = (1, 0.25, 0)", "distance_to_the_next_valence_band_eV": 0.0}, "ground_state": {"method": "r²SCAN", "program": "dft", "energy_above_hull_meV_per_atom": 75, "magnetic_order": "none"}, "notes_on_the_results": {"notes": ["The valence band comes within 0.02 eV of its top at Γ too.", "Holes, whose edge lies at a point near k = (1, 0.25, 0): 4.99 mₑ along c, 24.2 along b and 83 normal to the bc plane, with a harmonic mean of 11.8. Their band comes within 0.02 eV of that edge at Γ, where the gap counts as direct. Their density-of-states mass, with all bands and valleys, is 14.6 mₑ. At the edge's own wavevector, the next band lies 0.11 eV lower. Among the states within 0.1 eV of the edge, that vertical distance falls to zero.", "The remaining notes are on the crystal's structure and ground state.", "Learned potentials relaxed some other structures of this formula and put them higher, and DFT didn't calculate them, so one may still be lower."]}, "run_times": {"this_property": ["r²SCAN single point with band energies, 7 runs (46 atoms, 18 k-points): from 10 s (bands at 1 k-point) to 2.5 min (bands at 320 k-points) on 16 vCPUs, summing to 5.4 min.", "BoltzTraP2, band interpolation and Boltzmann transport (46 atoms, 5 bands, 534 irreducible k-points): 25 s on 4 vCPUs (Intel Xeon).", "Together these used 89 vCPU-minutes."]}}